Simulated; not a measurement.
{"formula": "Ba8PdPtAu2", "space_group": "P2/m", "property": "Mössbauer parameters", "of": {"nucleus": "197Au"}, "method": {"name": "r²SCAN", "program": "dft", "known_error": "Those of linear gold(I) were 11 to 38% too small, and those of square-planar gold(III) up to 1.9 mm/s off, most of all where the measured one is near zero."}, "notes": ["Spin–orbit coupling is left out, which can move the gradients at and beside Pt and Au. In our tests it moved some heavy elements' by next to nothing, and Bi's in Bi₂Se₃ by over half.", "The line was fitted to shifts from −1.47 to +2.45 mm/s, so one outside that range may be further off."], "values": {"sites": {"Au": {"isomer_shift_mm_per_s": null, "quadrupole_splitting_mm_per_s": 1.0, "Vzz_1e21_V_per_m2": 8.85, "asymmetry": 0.62, "Vzz_axis": "along b"}}}, "structure": {"cell": {"a": 7.637, "b": 9.523, "c": 7.711, "beta": 90.42}, "sites": [["Ba", "2m", 0.2847, 0, 0.3034], ["Ba", "2n", 0.2822, 0.5, 0.3004], ["Ba", "4o", 0.2027, 0.2532, 0.8145], ["Pd", "1a", 0, 0, 0], ["Pt", "1b", 0, 0.5, 0], ["Au", "2l", 0.5, 0.2507, 0.5]], "relaxed_in": "r²SCAN", "starting_structure": "a calculated one from the Alexandria database"}, "ground_state": {"method": "r²SCAN", "program": "dft", "energy_above_hull_meV_per_atom": 0, "magnetic_order": "none"}, "notes_on_the_results": {"notes": ["The parameters are for atoms at rest. Velocities are for the γ ray of 77.3 keV. The splitting has the sign of eQVzz, for the ground level's tabulated quadrupole moment Q of +547 mb (Stone, IAEA, INDC(NDS)-0833, 2021).", "At Au the isomer shift comes out as +8.62 mm/s.", "By Löwdin's projections in the DFT code, Au's d orbitals hold 9.70 electrons, and dxy + dx²−y² − (dxz + dyz)/2 − dz² is 0.00, with z along the axis of Vzz. These counts move charge from anions to cations, so they compare only between sites with like neighbours, and to about 0.03 electron. A positive imbalance makes Vzz more positive, but uneven p orbitals, which aren't counted, often outweigh it.", "The isomer shift is against a source in Pt, from the density at the nucleus by a straight line that is fitted to the measured shifts of 12 sites. It misses those by nearly a fifth of their range, so the shift isn't given as a value."]}, "run_times": {"this_property": ["r²SCAN single point with electric field gradients (12 atoms, 360 k-points): 44 s on 16 vCPUs (Intel Xeon).", "r²SCAN single point with electric field gradients on a coarser k-mesh as a check (12 atoms, 160 k-points): 2.0 min on 4 vCPUs (Intel Xeon).", "r²SCAN single point (12 atoms, 160 k-points): 30 s on 16 vCPUs (AMD EPYC).", "Together these used 28 vCPU-minutes."]}}